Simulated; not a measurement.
{"formula": "C7H17EuO11", "space_group": "P-1", "property": "electric field gradients and quadrupole couplings", "method": {"name": "r²SCAN+rVV10", "program": "dft", "known_error": "In our tests on 74 crystals, none a known magnet or with a U, 83 quadrupole couplings lay typically 10% from the measured ones, but small ones can be far off, and in four salts with nearly degenerate d orbitals Fe's Mössbauer splittings were mostly 1.6 to 3 times too large."}, "notes": ["The gradients are for atoms at rest. Vzz is the tensor's principal value of largest size. A coupling is the size of eQVzz/h, for the isotope's tabulated quadrupole moment Q (Stone, IAEA, INDC(NDS)-0833, 2021). A site's number counts its element's sites in the structure's order.", "Spin–orbit coupling is left out, which can move the gradients at and beside Eu. In our tests it moved some heavy elements' by next to nothing, and Bi's in Bi₂Se₃ by over half.", "The gradients are those of the magnetic state, whose order, uneven filling of the orbitals or slight distortion can give a site a gradient or an asymmetry that the structure's symmetry forbids. Where it makes a site's atoms differ, the largest is given. An NQR line leaves out the hyperfine field of that order, which would split it.", "Our tests had no ²H. Where water or a CH₃, NH₃ or NH₄ group turns, a measured coupling is an average, and can be far smaller.", "The remaining notes are on the crystal's structure and ground state.", "r²SCAN puts Eu's filled 4f levels too high, which narrows the gap of a compound of divalent Eu or closes it, and its volume can be 5% too small. It also binds trivalent Eu too weakly, by about 0.6 eV for each Eu atom beyond its usual error, in our test against measurement.", "Beside the open 4f shell of trivalent Ce, Eu or Yb, the gap in r²SCAN+rVV10 usually opens at the 4f levels, and was 4 to 8 times too narrow in our tests on five oxides.", "r²SCAN+rVV10 can choose the wrong magnetic order, or give one to a crystal that really has none."], "caution": "Some of these results are doubtful; see the notes after them.", "values": {"sites": {"Eu": {"Vzz_1e21_V_per_m2": null}, "H1": {"Vzz_1e21_V_per_m2": 3.41, "asymmetry": 0.12, "isotope": "2H", "quadrupole_coupling_size_MHz": 0.236, "highest_NQR_line_MHz": 0.184}, "H2": {"Vzz_1e21_V_per_m2": 3.22, "asymmetry": 0.12, "isotope": "2H", "quadrupole_coupling_size_MHz": 0.223, "highest_NQR_line_MHz": 0.174}, "H3": {"Vzz_1e21_V_per_m2": 2.67, "asymmetry": 0.03, "isotope": "2H", "quadrupole_coupling_size_MHz": 0.185, "highest_NQR_line_MHz": 0.14}, "H4": {"Vzz_1e21_V_per_m2": 2.73, "asymmetry": 0.03, "isotope": "2H", "quadrupole_coupling_size_MHz": 0.189, "highest_NQR_line_MHz": 0.143}, "H5": {"Vzz_1e21_V_per_m2": 3.16, "asymmetry": 0.12, "isotope": "2H", "quadrupole_coupling_size_MHz": 0.218, "highest_NQR_line_MHz": 0.17}, "H6": {"Vzz_1e21_V_per_m2": 2.96, "asymmetry": 0.13, "isotope": "2H", "quadrupole_coupling_size_MHz": 0.205, "highest_NQR_line_MHz": 0.16}, "H7": {"Vzz_1e21_V_per_m2": 2.7, "asymmetry": 0.03, "isotope": "2H", "quadrupole_coupling_size_MHz": 0.186, "highest_NQR_line_MHz": 0.141}, "H8": {"Vzz_1e21_V_per_m2": 3.58, "asymmetry": 0.08, "isotope": "2H", "quadrupole_coupling_size_MHz": 0.247, "highest_NQR_line_MHz": 0.19}, "H9": {"Vzz_1e21_V_per_m2": 3.35, "asymmetry": 0.11, "isotope": "2H", "quadrupole_coupling_size_MHz": 0.231, "highest_NQR_line_MHz": 0.18}, "H10": {"Vzz_1e21_V_per_m2": 2.68, "asymmetry": 0.01, "isotope": "2H", "quadrupole_coupling_size_MHz": 0.185, "highest_NQR_line_MHz": 0.139}, "H11": {"Vzz_1e21_V_per_m2": 3.48, "asymmetry": 0.11, "isotope": "2H", "quadrupole_coupling_size_MHz": 0.24, "highest_NQR_line_MHz": 0.187}, "H12": {"Vzz_1e21_V_per_m2": 3.29, "asymmetry": 0.13, "isotope": "2H", "quadrupole_coupling_size_MHz": 0.228, "highest_NQR_line_MHz": 0.178}, "H13": {"Vzz_1e21_V_per_m2": 2.67, "asymmetry": 0.04, "isotope": "2H", "quadrupole_coupling_size_MHz": 0.185, "highest_NQR_line_MHz": 0.141}, "H14": {"Vzz_1e21_V_per_m2": 3.44, "asymmetry": 0.13, "isotope": "2H", "quadrupole_coupling_size_MHz": 0.238, "highest_NQR_line_MHz": 0.186}, "H15": {"Vzz_1e21_V_per_m2": 2.72, "asymmetry": 0.02, "isotope": "2H", "quadrupole_coupling_size_MHz": 0.188, "highest_NQR_line_MHz": 0.142}, "H16": {"Vzz_1e21_V_per_m2": 3.63, "asymmetry": 0.13, "isotope": "2H", "quadrupole_coupling_size_MHz": 0.251, "highest_NQR_line_MHz": 0.196}, "H17": {"Vzz_1e21_V_per_m2": 2.75, "asymmetry": 0.02, "isotope": "2H", "quadrupole_coupling_size_MHz": 0.19, "highest_NQR_line_MHz": 0.144}, "C1": {"Vzz_1e21_V_per_m2": 4.08, "asymmetry": 0.42}, "C2": {"Vzz_1e21_V_per_m2": -0.88, "asymmetry": 0.5}, "C3": {"Vzz_1e21_V_per_m2": 4.08, "asymmetry": 0.48}, "C4": {"Vzz_1e21_V_per_m2": -0.49, "asymmetry": 0.96}, "C5": {"Vzz_1e21_V_per_m2": -1.08, "asymmetry": 0.2}, "C6": {"Vzz_1e21_V_per_m2": 3.99, "asymmetry": 0.44}, "C7": {"Vzz_1e21_V_per_m2": -0.7, "asymmetry": 0.47}, "O1": {"Vzz_1e21_V_per_m2": -13.3, "asymmetry": 0.74, "Vzz_axis": "at 88° to the line to its nearest atom, an H", "isotope": "17O", "quadrupole_coupling_size_MHz": 8.21, "highest_NQR_line_MHz": 2.26}, "O2": {"Vzz_1e21_V_per_m2": -12.5, "asymmetry": 0.65, "Vzz_axis": "at 90° to its shortest bond (to C)", "isotope": "17O", "quadrupole_coupling_size_MHz": 7.73, "highest_NQR_line_MHz": 2.17}, "O3": {"Vzz_1e21_V_per_m2": -10.2, "asymmetry": 0.95, "Vzz_axis": "at 89° to its shortest bond (to C)", "isotope": "17O", "quadrupole_coupling_size_MHz": 6.32, "highest_NQR_line_MHz": 1.69}, "O4": {"Vzz_1e21_V_per_m2": -10.6, "asymmetry": 0.73, "Vzz_axis": "at 89° to its shortest bond (to C)", "isotope": "17O", "quadrupole_coupling_size_MHz": 6.58, "highest_NQR_line_MHz": 1.82}, "O5": {"Vzz_1e21_V_per_m2": -11.8, "asymmetry": 0.66, "Vzz_axis": "at 89° to its shortest bond (to C)", "isotope": "17O", "quadrupole_coupling_size_MHz": 7.32, "highest_NQR_line_MHz": 2.05}, "O6": {"Vzz_1e21_V_per_m2": -11.7, "asymmetry": 0.9, "Vzz_axis": "at 89° to the line to its nearest atom, an H", "isotope": "17O", "quadrupole_coupling_size_MHz": 7.27, "highest_NQR_line_MHz": 1.95}, "O7": {"Vzz_1e21_V_per_m2": -11.9, "asymmetry": 0.9, "Vzz_axis": "at 88° to the line to its nearest atom, an H", "isotope": "17O", "quadrupole_coupling_size_MHz": 7.37, "highest_NQR_line_MHz": 1.98}, "O8": {"Vzz_1e21_V_per_m2": -12.1, "asymmetry": 0.71, "Vzz_axis": "at 89° to its shortest bond (to C)", "isotope": "17O", "quadrupole_coupling_size_MHz": 7.47, "highest_NQR_line_MHz": 2.07}, "O9": {"Vzz_1e21_V_per_m2": -12.3, "asymmetry": 0.61, "Vzz_axis": "at 87° to its shortest bond (to C)", "isotope": "17O", "quadrupole_coupling_size_MHz": 7.61, "highest_NQR_line_MHz": 2.15}, "O10": {"Vzz_1e21_V_per_m2": -13.7, "asymmetry": 0.73, "Vzz_axis": "at 89° to the line to its nearest atom, an H", "isotope": "17O", "quadrupole_coupling_size_MHz": 8.51, "highest_NQR_line_MHz": 2.36}, "O11": {"Vzz_1e21_V_per_m2": -13.0, "asymmetry": 0.81, "Vzz_axis": "at 90° to the line to its nearest atom, an H", "isotope": "17O", "quadrupole_coupling_size_MHz": 8.04, "highest_NQR_line_MHz": 2.19}}}, "structure": {"cell": {"a": 8.046, "b": 8.876, "c": 9.813, "alpha": 86.13, "beta": 72.54, "gamma": 67.62}, "sites": [["Eu", "2i", 0.0689, 0.2869, 0.0979], ["H", "2i", 0.0816, 0.5178, 0.619], ["H", "2i", 0.0936, 0.3444, 0.4095], ["H", "2i", 0.0681, 0.795, 0.448], ["H", "2i", 0.1533, 0.955, 0.4098], ["H", "2i", 0.2046, 0.9333, 0.9886], ["H", "2i", 0.2107, 0.2233, 0.587], ["H", "2i", 0.224, 0.5444, 0.2838], ["H", "2i", 0.244, 0.0401, 0.8597], ["H", "2i", 0.3451, 0.2954, 0.4716], ["H", "2i", 0.3379, 0.8314, 0.1645], ["H", "2i", 0.3564, 0.8523, 0.6766], ["H", "2i", 0.3836, 0.6708, 0.709], ["H", "2i", 0.413, 0.5271, 0.1318], ["H", "2i", 0.4089, 0.2239, 0.2237], ["H", "2i", 0.4329, 0.6107, 0.4052], ["H", "2i", 0.4824, 0.1002, 0.0984], ["H", "2i", 0.4647, 0.7981, 0.3711], ["C", "2i", 0.039, 0.0302, 0.7], ["C", "2i", 0.1171, 0.8679, 0.363], ["C", "2i", 0.1509, 0.6539, 0.1011], ["C", "2i", 0.2757, 0.6134, 0.1961], ["C", "2i", 0.298, 0.7581, 0.2529], ["C", "2i", 0.3547, 0.3865, 0.7912], ["C", "2i", 0.4579, 0.6946, 0.3219], ["O", "2i", 0.0119, 0.3726, 0.3469], ["O", "2i", 0.0185, 0.9117, 0.77], ["O", "2i", 0.0738, 0.5568, 0.0896], ["O", "2i", 0.1248, 0.7798, 0.0298], ["O", "2i", 0.1853, 0.0626, 0.6791], ["O", "2i", 0.2153, 0.3206, 0.5324], ["O", "2i", 0.2576, 0.0176, 0.9556], ["O", "2i", 0.263, 0.5381, 0.7878], ["O", "2i", 0.306, 0.2949, 0.8841], ["O", "2i", 0.3647, 0.1774, 0.1604], ["O", "2i", 0.4528, 0.7433, 0.6746]], "relaxed_in": "r²SCAN+rVV10", "starting_structure": "a measured one from the Crystallography Open Database"}, "ground_state": {"method": "r²SCAN+rVV10", "program": "dft", "energy_above_hull_meV_per_atom": 60, "magnetic_order": "ferromagnetic", "kind_of_order_is_decided_in_this_method": false}, "notes_on_the_results": {"notes": ["In 10²¹ V/m², Vzz comes out as +4.24 (asymmetry 0.81) at Eu. That isn't given as a value, since the f shell isn't half full, and this calculation can't be relied on for which of its orbitals are filled.", "By Löwdin's projections, O1's p orbital along the axis of Vzz holds 1.92 electrons, and the two across it 1.57 each on average; O10's p orbital along the axis of Vzz holds 1.93 electrons, and the two across it 1.56 each on average; O11's p orbital along the axis of Vzz holds 1.92 electrons, and the two across it 1.57 each on average. These counts move charge from anions to cations, so they compare only between sites with like neighbours, and to about 0.03 electron. In our tests such counts followed large changes of a gradient, but not always those of about 10%.", "Where the asymmetry is near 1, Vzz's sign and axis say little.", "The remaining notes are on the crystal's structure and ground state.", "Its Eu has a moment of about 6 μB, which marks it as trivalent, or nearly so. The real trivalent ion has no moment in its ground state, since its orbital moment, which is left out here, cancels its spin. r²SCAN+rVV10 also puts its one empty majority-spin 4f level at or just above the Fermi level, which closes any real gap or makes it far too narrow.", "The magnetic order is undecided, since the lowest states are too close to rank with confidence."]}, "run_times": {"this_property": ["r²SCAN+rVV10 single point with electric field gradients (72 atoms, 80 k-points, spin-polarised): 4.5 min on 16 vCPUs (AMD EPYC).", "r²SCAN+rVV10 single point (72 atoms, 80 k-points, spin-polarised): 7.1 min on 16 vCPUs (AMD EPYC).", "Together these used 3.1 vCPU-hours."]}}